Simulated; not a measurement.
{"formula": "ThO2", "space_group": "Fm-3m", "property": "Seebeck coefficient against doping and temperature", "of": {"carriers": "holes"}, "method": {"name": "Boltzmann equation at a constant relaxation time, on HSE06's bands with spin–orbit coupling, as our own script fitted them to its levels and r²SCAN's", "program": "The DFT code and BoltzTraP2 26.3.1", "known_error": "In our only tests with gaps over 1 eV in r²SCAN, on three oxides and TiCoSb, whose gaps reach 2.2 eV, it fell short of all 14 measured coefficients, typically by a third."}, "notes": ["BoltzTraP2 interpolated the bands from 306 k-points that symmetry leaves distinct, and misses further points near the edges by about 7 meV.", "Each mass is that of one parabolic band with as many holes and the same conductivity or Seebeck coefficient.", "While one sign of carrier conducts, the coefficient depends on how the relaxation time changes with energy, and not on its length. The second set of values has scattering in proportion to the density of states, which in doped crystals missed measurements by more, nearly always falling short, and sometimes had the wrong sign.", "Doping only moves the Fermi level in the static crystal's bands, which is crude at 10²¹ per cm³. Phonon drag and polarons are left out, and whether the crystal can be so doped or so heated isn't calculated.", "The remaining notes are on the crystal's structure and ground state.", "The gap in r²SCAN is typically 20 to 30% too narrow, by our tests."], "caution": "Some of these results are doubtful; see the notes after them.", "structure": {"cell": {"a": 5.602}, "sites": [["Th", "4a", 0, 0, 0], ["O", "8c", 0.25, 0.25, 0.25]], "relaxed_in": "r²SCAN", "starting_structure": "a measured one from the Crystallography Open Database"}, "values": {"net_doping_per_cm3": [1e+18, 1e+19, 1e+20, 1e+21], "seebeck_coefficient_microvolt_per_K": {"300 K": [752, 554, 357, 174], "600 K": [846, 648, 450, 256], "900 K": [889, 690, 492, 295]}, "seebeck_coefficient_with_scattering_by_density_of_states_microvolt_per_K": {"300 K": [693, 495, 299, 119], "600 K": [784, 586, 389, 198], "900 K": [844, 646, 448, 254]}, "conductivity_over_relaxation_time_1e18_per_ohm_m_s": {"300 K": [0.021, 0.21, 2.1, 20], "600 K": [0.018, 0.18, 1.8, 18], "900 K": [0.016, 0.16, 1.6, 15]}, "fermi_level_below_the_valence_band_top_eV": {"300 K": [-0.16, -0.1, -0.04, 0.03], "600 K": [-0.38, -0.26, -0.14, -0.02], "900 K": [-0.63, -0.45, -0.27, -0.08]}, "conductivity_mass_in_electron_masses": {"300 K": [1.4, 1.4, 1.4, 1.4], "600 K": [1.6, 1.6, 1.6, 1.6], "900 K": [1.8, 1.8, 1.8, 1.9]}, "seebeck_mass_in_electron_masses": {"300 K": [7.4, 7.4, 7.4, 7.6], "600 K": [7.7, 7.7, 7.7, 7.7], "900 K": [7.1, 7.1, 7.1, 7.0]}, "highest_power_factor_over_relaxation_time_1e10_W_per_m_K2_s": {"300 K": 61, "600 K": 120, "900 K": 130}, "doping_at_that_power_factor_per_cm3": {"300 K": 1e+21, "600 K": 1e+21, "900 K": 1e+21}, "seebeck_coefficient_at_that_power_factor_microvolt_per_K": {"300 K": 174, "600 K": 256, "900 K": 295}, "gap_of_these_bands_eV": 6.1}, "ground_state": {"method": "r²SCAN", "program": "dft", "energy_above_hull_meV_per_atom": 0, "magnetic_order": "none"}, "notes_on_the_results": {"notes": ["The bands are r²SCAN's, corrected by a fit to HSE06's own levels at 58 k-points. Near the edges the fit misses a point that is left out of it by about 7 meV, on average.", "The bands have a gap of 6.10 eV, against a gap of 4.91 eV in r²SCAN with spin–orbit coupling. HSE06 places f bands only roughly, so these results would be unreliable if the narrow f bands of Th lay near a band edge, which this calculation doesn't tell.", "Within 0.3 eV of their top, the valence bands have maxima at a point near k = (0.53, 0.53, 0) (12 valleys) and at a point near k = (0.62, 0, 0) (6 valleys, 0.12 eV lower). Here k is in the reciprocal axes of the conventional cell. Valleys with a barrier of under 15 meV between them count as one.", "The highest power factor is sought among the dopings of 10¹⁷ to 10²¹ per cm³ that give the coefficient the carriers' own sign, and leave the Fermi level within 0.5 eV of the gap. At 300, 600 and 900 K it is still rising at one of those limits."]}, "run_times": {"this_property": ["r²SCAN+SOC single point with band energies, 7 runs (3 atoms, 6×6×6 k-mesh): from 6 s (bands at 10 k-points) to 14 s (bands at 186 k-points) on 4 vCPUs (AMD EPYC), summing to 62 s.", "Gaussian-process model of a hybrid's correction to the bands, 3 runs: 1 to 2 s each on 4 vCPUs (AMD EPYC), summing to 5 s.", "HSE06+SOC single point with band energies, 2 runs (3 atoms, 5×5×5 k-mesh, light settings): 13 s (bands at 20 k-points) and 15 s (bands at 28 k-points) on 16 vCPUs (AMD EPYC).", "BoltzTraP2, band interpolation and Boltzmann transport (3 atoms, 9 bands, 306 irreducible k-points): 36 s on 4 vCPUs (AMD EPYC).", "BoltzTraP2, band interpolation and search for valleys (3 atoms, 9 bands, 306 irreducible k-points): 27 s on 4 vCPUs (AMD EPYC).", "Together these used 16 vCPU-minutes."]}}